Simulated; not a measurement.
{"material": "amorphous P₀.₈Y₀.₂O₂.₃ on GaN", "family": "amorphous insulators on GaN and silicon carbide", "design": {"channel": "GaN", "host": "P", "guest": "Y", "share": 0.2, "nitrogen": 0}, "what": "one periodic stack of amorphous P₀.₈Y₀.₂O₂.₃ and GaN(0001), with two interfaces", "formula": "Ga120Y7H18N120O87P27", "method": "Quenched from the melt with the learned potential PET-MAD, and partly relaxed in r²SCAN with the channel's inner planes held. The barriers use this stack's line-up, HSE06 edges for the channel, and dielectric-dependent PBE0 edges for the vibrating glass. The channel is two mirrored halves, whose backs are capped with hydrogen and face each other across a gap.", "check_against_measurements": {"summary": "Barriers for holes were compared with 18 photoemission values from three groups, mostly of simple oxides on GaN. A change of insulator within one group's values was 0.63 eV off, against 1.03 eV for predicting no change, but among the metal oxides alone it was hardly better than predicting no change. Barriers for electrons failed the same check (1.6 eV off, no better than no change), and oxynitrides, the interface's own dipole and the other properties are unchecked.", "properties": {"barrier for holes": {"bar": "missed, with an error in a change of 0.63 eV, where 0.5 was allowed and predicting no change gives 1.03", "least_change_taken_as_resolved": "0.65 eV"}}, "failed": {"barrier for electrons": "an error in a change of 1.63 eV, against a bar of 0.50 and 1.60 for predicting no change"}}, "known_limit": "Against 12 measured cases on GaN and SiC, ten of this method's conduction edges were within about 0.8 eV, as often high as low. MgO's was about 3 eV too low, and that of an oxide of Al and Ti 1.5 eV too high. So a change in the barrier for electrons between insulators was no better than predicting none.", "caveats": ["By our own rule, a cell is partly crystallised if its cations' strongest Bragg peak is over half a perfect crystal's. Glassy ones have 0.15 to 0.4 of it, and some lie between.", "The hybrid's gaps of these glasses can miss those of real films by about 2 eV either way. Silica's is 9.9 eV against a measured 8.9 (Afanas'ev and Stesmans, 2000), and MgO's barriers on GaN are 2.3 eV for holes and 0.1 for electrons, against a measured 1.2 and 2.8 (Supardan and colleagues, 2019)."], "quench_ps": 13.8, "partly_crystallised": false, "strongest_bragg_peak_of_the_cations": 0.272, "barriers_ev": {"electrons": 5.376, "holes": 0.745}, "r2scan_gap_at_one_k_point_ev": 0.887, "largest_force_left_ev_angstrom": 0.204, "structure_from_learned_potential": {"lattice_angstrom": [[9.567, 5.524, 0.0], [-9.567, 5.524, 0.0], [0.0, 0.0, 49.63]], "sites_fractional": [["Ga", 0.0056, 0.5049, 0.5663], ["Ga", 0.1675, 0.8314, 0.5644], ["Ga", 0.9999, 0.0009, 0.5636], ["Ga", 0.1709, 0.336, 0.5658], ["Ga", 0.3321, 0.6679, 0.5656], ["Ga", 0.3337, 0.1657, 0.5666], ["Ga", 0.5045, 0.5043, 0.5667], ["Ga", 0.6692, 0.8332, 0.5625], ["Ga", 0.5041, 0.0015, 0.5657], ["Ga", 0.6751, 0.3302, 0.5652], ["Ga", 0.831, 0.6628, 0.5656], ["Ga", 0.8348, 0.1644, 0.5614], ["N", 0.1681, 0.6666, 0.5507], ["N", 0.3361, 0.0007, 0.5533], ["N", 0.1692, 0.168, 0.5528], ["N", 0.3383, 0.5033, 0.553], ["N", 0.5009, 0.8338, 0.553], ["N", 0.5049, 0.3338, 0.555], ["N", 0.6683, 0.6661, 0.5516], ["N", 0.8352, 0.9996, 0.5499], ["N", 0.6673, 0.1634, 0.5505], ["N", 0.8372, 0.4994, 0.5527], ["N", 0.9986, 0.8319, 0.5532], ["N", 0.0026, 0.335, 0.5534], ["Ga", 0.1668, 0.6664, 0.5125], ["Ga", 0.3339, 0.0002, 0.5134], ["Ga", 0.1674, 0.1673, 0.5132], ["Ga", 0.3346, 0.5012, 0.5135], ["Ga", 0.4994, 0.8334, 0.5131], ["Ga", 0.5008, 0.3336, 0.514], ["Ga", 0.6668, 0.6659, 0.5127], ["Ga", 0.8335, 0.9997, 0.5115], ["Ga", 0.6659, 0.166, 0.512], ["Ga", 0.8344, 0.5, 0.5133], ["Ga", 0.9995, 0.8325, 0.5132], ["Ga", 0.0013, 0.3348, 0.5132], ["N", 0.0, 0.5, 0.5001], ["N", 0.1667, 0.8333, 0.5001], ["N", 0.0, 0.0, 0.5001], ["N", 0.1667, 0.3333, 0.5001], ["N", 0.3333, 0.6667, 0.5001], ["N", 0.3333, 0.1667, 0.5001], ["N", 0.5, 0.5, 0.5001], ["N", 0.6667, 0.8333, 0.5001], ["N", 0.5, 0.0, 0.5001], ["N", 0.6667, 0.3333, 0.5001], ["N", 0.8333, 0.6667, 0.5001], ["N", 0.8333, 0.1667, 0.5001], ["Ga", 0.0, 0.5, 0.4607], ["Ga", 0.1667, 0.8333, 0.4607], ["Ga", 0.0, 0.0, 0.4607], ["Ga", 0.1667, 0.3333, 0.4607], ["Ga", 0.3333, 0.6667, 0.4607], ["Ga", 0.3333, 0.1667, 0.4607], ["Ga", 0.5, 0.5, 0.4607], ["Ga", 0.6667, 0.8333, 0.4607], ["Ga", 0.5, 0.0, 0.4607], ["Ga", 0.6667, 0.3333, 0.4607], ["Ga", 0.8333, 0.6667, 0.4607], ["Ga", 0.8333, 0.1667, 0.4607], ["N", 0.1667, 0.6667, 0.4478], ["N", 0.3333, 1.0, 0.4478], ["N", 0.1667, 0.1667, 0.4478], ["N", 0.3333, 0.5, 0.4478], ["N", 0.5, 0.8333, 0.4478], ["N", 0.5, 0.3333, 0.4478], ["N", 0.6667, 0.6667, 0.4478], ["N", 0.8333, 1.0, 0.4478], ["N", 0.6667, 0.1667, 0.4478], ["N", 0.8333, 0.5, 0.4478], ["N", 0.0, 0.8333, 0.4478], ["N", 1.0, 0.3333, 0.4478], ["Ga", 0.1667, 0.6667, 0.4083], ["Ga", 0.3333, 1.0, 0.4083], ["Ga", 0.1667, 0.1667, 0.4083], ["Ga", 0.3333, 0.5, 0.4083], ["Ga", 0.5, 0.8333, 0.4083], ["Ga", 0.5, 0.3333, 0.4083], ["Ga", 0.6667, 0.6667, 0.4083], ["Ga", 0.8333, 1.0, 0.4083], ["Ga", 0.6667, 0.1667, 0.4083], ["Ga", 0.8333, 0.5, 0.4083], ["Ga", 0.0, 0.8333, 0.4083], ["Ga", 1.0, 0.3333, 0.4083], ["N", 0.0, 0.5, 0.3954], ["N", 0.1667, 0.8333, 0.3954], ["N", 0.0, 0.0, 0.3954], ["N", 0.1667, 0.3333, 0.3954], ["N", 0.3333, 0.6667, 0.3954], ["N", 0.3333, 0.1667, 0.3954], ["N", 0.5, 0.5, 0.3954], ["N", 0.6667, 0.8333, 0.3954], ["N", 0.5, 0.0, 0.3954], ["N", 0.6667, 0.3333, 0.3954], ["N", 0.8333, 0.6667, 0.3954], ["N", 0.8333, 0.1667, 0.3954], ["Ga", 0.0, 0.5, 0.356], ["Ga", 0.1667, 0.8333, 0.356], ["Ga", 0.0, 0.0, 0.356], ["Ga", 0.1667, 0.3333, 0.356], ["Ga", 0.3333, 0.6667, 0.356], ["Ga", 0.3333, 0.1667, 0.356], ["Ga", 0.5, 0.5, 0.356], ["Ga", 0.6667, 0.8333, 0.356], ["Ga", 0.5, 0.0, 0.356], ["Ga", 0.6667, 0.3333, 0.356], ["Ga", 0.8333, 0.6667, 0.356], ["Ga", 0.8333, 0.1667, 0.356], ["N", 0.1667, 0.6667, 0.3431], ["N", 0.3333, 1.0, 0.3431], ["N", 0.1667, 0.1667, 0.3431], ["N", 0.3333, 0.5, 0.3431], ["N", 0.5, 0.8333, 0.3431], ["N", 0.5, 0.3333, 0.3431], ["N", 0.6667, 0.6667, 0.3431], ["N", 0.8333, 1.0, 0.3431], ["N", 0.6667, 0.1667, 0.3431], ["N", 0.8333, 0.5, 0.3431], ["N", 0.0, 0.8333, 0.3431], ["N", 1.0, 0.3333, 0.3431], ["H", 0.3333, 1.0, 0.3226], ["H", 0.1667, 0.1667, 0.3226], ["H", 0.3333, 0.5, 0.3226], ["H", 0.5, 0.8333, 0.3226], ["H", 0.6667, 0.6667, 0.3226], ["H", 0.6667, 0.1667, 0.3226], ["H", 0.8333, 0.5, 0.3226], ["H", 0.0, 0.8333, 0.3226], ["H", 1.0, 0.3333, 0.3226], ["Ga", 0.9984, 0.4962, 0.0009], ["Ga", 0.1678, 0.8314, 0.0018], ["Ga", 0.9972, 0.9977, 0.0012], ["Ga", 0.1645, 0.3321, 0.9997], ["Ga", 0.3377, 0.6664, 0.9997], ["Ga", 0.329, 0.16, 0.0005], ["Ga", 0.4963, 0.4908, 0.0013], ["Ga", 0.665, 0.8308, 0.0019], ["Ga", 0.5057, 0.0022, 0.0025], ["Ga", 0.6658, 0.3329, 0.9988], ["Ga", 0.8354, 0.6706, 0.9973], ["Ga", 0.8334, 0.1663, 0.0041], ["N", 0.1679, 0.6628, 0.0119], ["N", 0.3366, 0.9983, 0.0138], ["N", 0.1652, 0.1665, 0.0125], ["N", 0.3305, 0.499, 0.0131], ["N", 0.4986, 0.8318, 0.0137], ["N", 0.4976, 0.325, 0.0128], ["N", 0.6661, 0.6629, 0.0126], ["N", 0.8298, 0.998, 0.014], ["N", 0.6691, 0.1707, 0.0147], ["N", 0.8324, 0.5018, 0.0109], ["N", 0.0026, 0.8337, 0.0137], ["N", 0.0, 0.3327, 0.0145], ["Ga", 0.1673, 0.6661, 0.0522], ["Ga", 0.3339, 0.0002, 0.0528], ["Ga", 0.1666, 0.167, 0.0522], ["Ga", 0.3326, 0.4999, 0.0524], ["Ga", 0.4995, 0.8328, 0.0529], ["Ga", 0.5, 0.3317, 0.0523], ["Ga", 0.6675, 0.6659, 0.0521], ["Ga", 0.8329, 0.9995, 0.0532], ["Ga", 0.6669, 0.1678, 0.0533], ["Ga", 0.8327, 0.5006, 0.0515], ["Ga", 0.9999, 0.833, 0.0525], ["Ga", 0.0008, 0.3338, 0.0532], ["N", 0.0, 0.5, 0.0652], ["N", 0.1667, 0.8333, 0.0652], ["N", 0.0, 0.0, 0.0652], ["N", 0.1667, 0.3333, 0.0652], ["N", 0.3333, 0.6667, 0.0652], ["N", 0.3333, 0.1667, 0.0652], ["N", 0.5, 0.5, 0.0652], ["N", 0.6667, 0.8333, 0.0652], ["N", 0.5, 0.0, 0.0652], ["N", 0.6667, 0.3333, 0.0652], ["N", 0.8333, 0.6667, 0.0652], ["N", 0.8333, 0.1667, 0.0652], ["Ga", 0.0, 0.5, 0.1047], ["Ga", 0.1667, 0.8333, 0.1047], ["Ga", 0.0, 0.0, 0.1047], ["Ga", 0.1667, 0.3333, 0.1047], ["Ga", 0.3333, 0.6667, 0.1047], ["Ga", 0.3333, 0.1667, 0.1047], ["Ga", 0.5, 0.5, 0.1047], ["Ga", 0.6667, 0.8333, 0.1047], ["Ga", 0.5, 0.0, 0.1047], ["Ga", 0.6667, 0.3333, 0.1047], ["Ga", 0.8333, 0.6667, 0.1047], ["Ga", 0.8333, 0.1667, 0.1047], ["N", 0.1667, 0.6667, 0.1176], ["N", 0.3333, 1.0, 0.1176], ["N", 0.1667, 0.1667, 0.1176], ["N", 0.3333, 0.5, 0.1176], ["N", 0.5, 0.8333, 0.1176], ["N", 0.5, 0.3333, 0.1176], ["N", 0.6667, 0.6667, 0.1176], ["N", 0.8333, 1.0, 0.1176], ["N", 0.6667, 0.1667, 0.1176], ["N", 0.8333, 0.5, 0.1176], ["N", 0.0, 0.8333, 0.1176], ["N", 1.0, 0.3333, 0.1176], ["Ga", 0.1667, 0.6667, 0.157], ["Ga", 0.3333, 1.0, 0.157], ["Ga", 0.1667, 0.1667, 0.157], ["Ga", 0.3333, 0.5, 0.157], ["Ga", 0.5, 0.8333, 0.157], ["Ga", 0.5, 0.3333, 0.157], ["Ga", 0.6667, 0.6667, 0.157], ["Ga", 0.8333, 1.0, 0.157], ["Ga", 0.6667, 0.1667, 0.157], ["Ga", 0.8333, 0.5, 0.157], ["Ga", 0.0, 0.8333, 0.157], ["Ga", 1.0, 0.3333, 0.157], ["N", 0.0, 0.5, 0.1699], ["N", 0.1667, 0.8333, 0.1699], ["N", 0.0, 0.0, 0.1699], ["N", 0.1667, 0.3333, 0.1699], ["N", 0.3333, 0.6667, 0.1699], ["N", 0.3333, 0.1667, 0.1699], ["N", 0.5, 0.5, 0.1699], ["N", 0.6667, 0.8333, 0.1699], ["N", 0.5, 0.0, 0.1699], ["N", 0.6667, 0.3333, 0.1699], ["N", 0.8333, 0.6667, 0.1699], ["N", 0.8333, 0.1667, 0.1699], ["Ga", 0.0, 0.5, 0.2093], ["Ga", 0.1667, 0.8333, 0.2093], ["Ga", 0.0, 0.0, 0.2093], ["Ga", 0.1667, 0.3333, 0.2093], ["Ga", 0.3333, 0.6667, 0.2093], ["Ga", 0.3333, 0.1667, 0.2093], ["Ga", 0.5, 0.5, 0.2093], ["Ga", 0.6667, 0.8333, 0.2093], ["Ga", 0.5, 0.0, 0.2093], ["Ga", 0.6667, 0.3333, 0.2093], ["Ga", 0.8333, 0.6667, 0.2093], ["Ga", 0.8333, 0.1667, 0.2093], ["N", 0.1667, 0.6667, 0.2222], ["N", 0.3333, 1.0, 0.2222], ["N", 0.1667, 0.1667, 0.2222], ["N", 0.3333, 0.5, 0.2222], ["N", 0.5, 0.8333, 0.2222], ["N", 0.5, 0.3333, 0.2222], ["N", 0.6667, 0.6667, 0.2222], ["N", 0.8333, 1.0, 0.2222], ["N", 0.6667, 0.1667, 0.2222], ["N", 0.8333, 0.5, 0.2222], ["N", 0.0, 0.8333, 0.2222], ["N", 1.0, 0.3333, 0.2222], ["H", 0.3333, 1.0, 0.2428], ["H", 0.1667, 0.1667, 0.2428], ["H", 0.3333, 0.5, 0.2428], ["H", 0.5, 0.8333, 0.2428], ["H", 0.6667, 0.6667, 0.2428], ["H", 0.6667, 0.1667, 0.2428], ["H", 0.8333, 0.5, 0.2428], ["H", 0.0, 0.8333, 0.2428], ["H", 1.0, 0.3333, 0.2428], ["O", 0.3858, 0.408, 0.968], ["P", 0.52, 0.7315, 0.9458], ["O", 0.9342, 0.1076, 0.8782], ["O", 0.1703, 0.05, 0.7708], ["O", 0.4336, 0.1964, 0.6478], ["O", 0.0924, 0.9325, 0.935], ["O", 0.731, 0.118, 0.8461], ["O", 0.8375, 0.8334, 0.9229], ["O", 0.9581, 0.1458, 0.8278], ["O", 0.3741, 0.4417, 0.7119], ["O", 0.9544, 0.8714, 0.7467], ["O", 0.6771, 0.1373, 0.9225], ["Y", 0.8201, 0.2307, 0.886], ["P", 0.6671, 0.4297, 0.8669], ["O", 0.3632, 0.1076, 0.8489], ["O", 0.3007, 0.8221, 0.8752], ["O", 0.972, 0.3243, 0.9218], ["O", 0.1248, 0.2721, 0.6932], ["P", 0.2819, 0.1386, 0.6334], ["P", 0.8009, 0.336, 0.7826], ["O", 0.0641, 0.7276, 0.8504], ["P", 0.5768, 0.9119, 0.7087], ["O", 0.014, 0.8088, 0.7926], ["Y", 0.8874, 0.1588, 0.6726], ["O", 0.5164, 0.8081, 0.9214], ["O", 0.5486, 0.0405, 0.6028], ["P", 0.2873, 0.0431, 0.7491], ["P", 0.4973, 0.5246, 0.6919], ["P", 0.1718, 0.683, 0.6128], ["O", 0.7579, 0.2558, 0.7553], ["O", 0.8504, 0.2391, 0.7105], ["O", 0.4818, 0.6387, 0.6778], ["P", 0.8616, 0.2171, 0.8308], ["O", 0.7008, 0.6739, 0.6434], ["O", 0.208, 0.3701, 0.6014], ["O", 0.2496, 0.0866, 0.7231], ["O", 0.6247, 0.0421, 0.7291], ["O", 0.0945, 0.3013, 0.9639], ["O", 0.1539, 0.9421, 0.8793], ["Y", 0.8879, 0.7162, 0.8282], ["O", 0.7599, 0.583, 0.8639], ["O", 0.9087, 0.9125, 0.8458], ["O", 0.5145, 0.408, 0.8754], ["O", 0.4783, 0.3603, 0.9244], ["P", 0.7826, 0.1566, 0.7355], ["O", 0.9451, 0.9763, 0.9658], ["O", 0.7092, 0.3547, 0.8867], ["O", 0.6278, 0.4251, 0.632], ["O", 0.6506, 0.3276, 0.6774], ["O", 0.0248, 0.2651, 0.6375], ["P", 0.5556, 0.3389, 0.659], ["P", 0.9752, 0.0637, 0.8528], ["O", 0.3369, 0.9842, 0.9259], ["P", 0.6023, 0.3963, 0.8098], ["O", 0.177, 0.6935, 0.6429], ["O", 0.1822, 0.0027, 0.6444], ["P", 0.2047, 0.3904, 0.7136], ["P", 0.0629, 0.8833, 0.7663], ["O", 0.249, 0.2584, 0.6405], ["O", 0.156, 0.8042, 0.6008], ["O", 0.8609, 0.0973, 0.7495], ["O", 0.5691, 0.0184, 0.9665], ["Y", 0.2973, 0.6671, 0.6751], ["O", 0.8062, 0.1147, 0.6003], ["P", 0.9302, 0.8608, 0.9457], ["O", 0.0474, 0.5416, 0.6025], ["P", 0.986, 0.3307, 0.9513], ["O", 0.6605, 0.9689, 0.6822], ["P", 0.1489, 0.7906, 0.8751], ["P", 0.179, 0.3495, 0.6319], ["O", 0.6413, 0.804, 0.9651], ["P", 0.2368, 0.973, 0.9475], ["Y", 0.046, 0.0934, 0.728], ["O", 0.2135, 0.8448, 0.9651], ["O", 0.5362, 0.5448, 0.6034], ["O", 0.6352, 0.4995, 0.9652], ["O", 0.185, 0.8687, 0.7522], ["O", 0.6563, 0.2754, 0.9625], ["O", 0.8349, 0.2347, 0.8006], ["O", 0.7031, 0.8532, 0.5994], ["O", 0.7107, 0.5492, 0.8074], ["O", 0.7918, 0.6154, 0.6017], ["O", 0.9681, 0.0159, 0.6001], ["P", 0.5085, 0.4635, 0.9483], ["O", 0.3112, 0.6968, 0.6016], ["O", 0.4704, 0.4088, 0.6698], ["Y", 0.7398, 0.8072, 0.6829], ["O", 0.09, 0.7133, 0.9018], ["O", 0.2887, 0.1055, 0.9644], ["O", 0.9173, 0.9996, 0.6935], ["O", 0.4549, 0.3483, 0.8066], ["O", 0.1425, 0.129, 0.8533], ["O", 0.6542, 0.306, 0.793], ["O", 0.5236, 0.5984, 0.9344], ["P", 0.8271, 0.9811, 0.612], ["O", 0.7156, 0.1671, 0.6427], ["O", 0.3197, 0.1541, 0.6032], ["O", 0.7323, 0.2964, 0.599], ["O", 0.6352, 0.3506, 0.8397], ["O", 0.9949, 0.4626, 0.9637], ["O", 0.196, 0.5199, 0.7069], ["O", 0.3037, 0.1879, 0.8928], ["O", 0.6408, 0.5843, 0.7031], ["O", 0.9125, 0.4808, 0.7833], ["O", 0.4217, 0.8465, 0.7032], ["P", 0.3947, 0.351, 0.8963], ["O", 0.8323, 0.1945, 0.964], ["Y", 0.3009, 0.7736, 0.9175], ["P", 0.6706, 0.1537, 0.9518], ["P", 0.6894, 0.1579, 0.6136], ["O", 0.1632, 0.327, 0.7411], ["O", 0.2538, 0.4839, 0.6472], ["O", 0.6245, 0.8165, 0.7204], ["O", 0.428, 0.0968, 0.7594], ["P", 0.2491, 0.0884, 0.8659], ["O", 0.9069, 0.7325, 0.963], ["P", 0.6662, 0.5757, 0.6204], ["O", 0.3162, 0.4239, 0.8986], ["O", 0.8209, 0.9758, 0.6417], ["O", 0.9392, 0.349, 0.8474], ["O", 0.3765, 0.6791, 0.9611]]}, "structure_after_r2scan": {"lattice_angstrom": [[9.567, 5.524, 0.0], [-9.567, 5.524, 0.0], [0.0, 0.0, 49.63]], "sites_fractional": [["Ga", 0.0057, 0.5067, 0.5665], ["Ga", 0.1666, 0.8334, 0.5642], ["Ga", 0.9996, 0.0039, 0.5643], ["Ga", 0.1719, 0.339, 0.5667], ["Ga", 0.3321, 0.6703, 0.566], ["Ga", 0.3371, 0.1718, 0.5666], ["Ga", 0.5059, 0.5072, 0.5676], ["Ga", 0.6698, 0.836, 0.5632], ["Ga", 0.5041, 0.0042, 0.5659], ["Ga", 0.6742, 0.3335, 0.5646], ["Ga", 0.8318, 0.6665, 0.5663], ["Ga", 0.8348, 0.1674, 0.5616], ["N", 0.1682, 0.6686, 0.5506], ["N", 0.3363, 0.0042, 0.5537], ["N", 0.1697, 0.1705, 0.5532], ["N", 0.3395, 0.5058, 0.5534], ["N", 0.5014, 0.8365, 0.5531], ["N", 0.5069, 0.339, 0.5539], ["N", 0.6693, 0.6695, 0.5519], ["N", 0.8353, 0.0026, 0.55], ["N", 0.6677, 0.166, 0.5504], ["N", 0.8381, 0.5034, 0.5529], ["N", 0.9984, 0.8354, 0.5532], ["N", 0.0034, 0.3372, 0.5535], ["Ga", 0.1669, 0.6665, 0.5126], ["Ga", 0.334, 0.0009, 0.5137], ["Ga", 0.1673, 0.1676, 0.5136], ["Ga", 0.335, 0.5015, 0.5139], ["Ga", 0.4995, 0.8337, 0.5135], ["Ga", 0.5012, 0.3348, 0.5139], ["Ga", 0.6668, 0.6663, 0.5131], ["Ga", 0.8335, 0.9999, 0.5118], ["Ga", 0.666, 0.1662, 0.5121], ["Ga", 0.8347, 0.5009, 0.5135], ["Ga", 0.9991, 0.833, 0.5135], ["Ga", 0.0016, 0.3352, 0.5135], ["N", 0.0, 0.5, 0.5001], ["N", 0.1667, 0.8333, 0.5001], ["N", 0.0, 0.0, 0.5001], ["N", 0.1667, 0.3333, 0.5001], ["N", 0.3333, 0.6667, 0.5001], ["N", 0.3333, 0.1667, 0.5001], ["N", 0.5, 0.5, 0.5001], ["N", 0.6667, 0.8333, 0.5001], ["N", 0.5, 0.0, 0.5001], ["N", 0.6667, 0.3333, 0.5001], ["N", 0.8333, 0.6667, 0.5001], ["N", 0.8333, 0.1667, 0.5001], ["Ga", 0.0, 0.5, 0.4607], ["Ga", 0.1667, 0.8333, 0.4607], ["Ga", 0.0, 0.0, 0.4607], ["Ga", 0.1667, 0.3333, 0.4607], ["Ga", 0.3333, 0.6667, 0.4607], ["Ga", 0.3333, 0.1667, 0.4607], ["Ga", 0.5, 0.5, 0.4607], ["Ga", 0.6667, 0.8333, 0.4607], ["Ga", 0.5, 0.0, 0.4607], ["Ga", 0.6667, 0.3333, 0.4607], ["Ga", 0.8333, 0.6667, 0.4607], ["Ga", 0.8333, 0.1667, 0.4607], ["N", 0.1667, 0.6667, 0.4478], ["N", 0.3333, 1.0, 0.4478], ["N", 0.1667, 0.1667, 0.4478], ["N", 0.3333, 0.5, 0.4478], ["N", 0.5, 0.8333, 0.4478], ["N", 0.5, 0.3333, 0.4478], ["N", 0.6667, 0.6667, 0.4478], ["N", 0.8333, 1.0, 0.4478], ["N", 0.6667, 0.1667, 0.4478], ["N", 0.8333, 0.5, 0.4478], ["N", 0.0, 0.8333, 0.4478], ["N", 1.0, 0.3333, 0.4478], ["Ga", 0.1667, 0.6667, 0.4083], ["Ga", 0.3333, 1.0, 0.4083], ["Ga", 0.1667, 0.1667, 0.4083], ["Ga", 0.3333, 0.5, 0.4083], ["Ga", 0.5, 0.8333, 0.4083], ["Ga", 0.5, 0.3333, 0.4083], ["Ga", 0.6667, 0.6667, 0.4083], ["Ga", 0.8333, 1.0, 0.4083], ["Ga", 0.6667, 0.1667, 0.4083], ["Ga", 0.8333, 0.5, 0.4083], ["Ga", 0.0, 0.8333, 0.4083], ["Ga", 1.0, 0.3333, 0.4083], ["N", 0.0, 0.5, 0.3954], ["N", 0.1667, 0.8333, 0.3954], ["N", 0.0, 0.0, 0.3954], ["N", 0.1667, 0.3333, 0.3954], ["N", 0.3333, 0.6667, 0.3954], ["N", 0.3333, 0.1667, 0.3954], ["N", 0.5, 0.5, 0.3954], ["N", 0.6667, 0.8333, 0.3954], ["N", 0.5, 0.0, 0.3954], ["N", 0.6667, 0.3333, 0.3954], ["N", 0.8333, 0.6667, 0.3954], ["N", 0.8333, 0.1667, 0.3954], ["Ga", 0.0, 0.5, 0.356], ["Ga", 0.1667, 0.8333, 0.356], ["Ga", 0.0, 0.0, 0.356], ["Ga", 0.1667, 0.3333, 0.356], ["Ga", 0.3333, 0.6667, 0.356], ["Ga", 0.3333, 0.1667, 0.356], ["Ga", 0.5, 0.5, 0.356], ["Ga", 0.6667, 0.8333, 0.356], ["Ga", 0.5, 0.0, 0.356], ["Ga", 0.6667, 0.3333, 0.356], ["Ga", 0.8333, 0.6667, 0.356], ["Ga", 0.8333, 0.1667, 0.356], ["N", 0.1667, 0.6667, 0.3431], ["N", 0.3333, 1.0, 0.3431], ["N", 0.1667, 0.1667, 0.3431], ["N", 0.3333, 0.5, 0.3431], ["N", 0.5, 0.8333, 0.3431], ["N", 0.5, 0.3333, 0.3431], ["N", 0.6667, 0.6667, 0.3431], ["N", 0.8333, 1.0, 0.3431], ["N", 0.6667, 0.1667, 0.3431], ["N", 0.8333, 0.5, 0.3431], ["N", 0.0, 0.8333, 0.3431], ["N", 1.0, 0.3333, 0.3431], ["H", 0.3333, 1.0, 0.3226], ["H", 0.1667, 0.1667, 0.3226], ["H", 0.3333, 0.5, 0.3226], ["H", 0.5, 0.8333, 0.3226], ["H", 0.6667, 0.6667, 0.3226], ["H", 0.6667, 0.1667, 0.3226], ["H", 0.8333, 0.5, 0.3226], ["H", 0.0, 0.8333, 0.3226], ["H", 1.0, 0.3333, 0.3226], ["Ga", 0.9964, 0.4925, 1.0], ["Ga", 0.1681, 0.8296, 0.0015], ["Ga", 0.9946, 0.9948, 0.9999], ["Ga", 0.17, 0.3296, 0.9956], ["Ga", 0.3339, 0.6648, 0.0006], ["Ga", 0.3237, 0.1559, 0.9994], ["Ga", 0.5045, 0.4944, 0.0004], ["Ga", 0.6618, 0.8268, 0.0004], ["Ga", 0.5022, 0.9983, 0.0029], ["Ga", 0.6613, 0.3269, 0.9994], ["Ga", 0.8386, 0.6699, 0.9984], ["Ga", 0.8332, 0.1656, 0.0033], ["N", 0.1638, 0.6595, 0.0124], ["N", 0.3351, 0.9974, 0.0138], ["N", 0.1614, 0.1637, 0.0118], ["N", 0.3349, 0.4974, 0.012], ["N", 0.4984, 0.8301, 0.014], ["N", 0.4937, 0.3224, 0.0124], ["N", 0.6703, 0.6642, 0.0128], ["N", 0.8271, 0.9956, 0.013], ["N", 0.668, 0.1674, 0.0146], ["N", 0.8296, 0.4972, 0.011], ["N", 0.0035, 0.8334, 0.0135], ["N", 0.0025, 0.3313, 0.0135], ["Ga", 0.1663, 0.6655, 0.0522], ["Ga", 0.3335, 0.0003, 0.0527], ["Ga", 0.1657, 0.1672, 0.0515], ["Ga", 0.3327, 0.4988, 0.0516], ["Ga", 0.4998, 0.8326, 0.0529], ["Ga", 0.4989, 0.3312, 0.052], ["Ga", 0.6677, 0.6663, 0.0521], ["Ga", 0.8325, 0.9991, 0.0525], ["Ga", 0.667, 0.1675, 0.0532], ["Ga", 0.8327, 0.5, 0.0514], ["Ga", 0.0002, 0.8334, 0.0524], ["Ga", 0.0017, 0.3338, 0.0523], ["N", 0.0, 0.5, 0.0652], ["N", 0.1667, 0.8333, 0.0652], ["N", 0.0, 0.0, 0.0652], ["N", 0.1667, 0.3333, 0.0652], ["N", 0.3333, 0.6667, 0.0652], ["N", 0.3333, 0.1667, 0.0652], ["N", 0.5, 0.5, 0.0652], ["N", 0.6667, 0.8333, 0.0652], ["N", 0.5, 0.0, 0.0652], ["N", 0.6667, 0.3333, 0.0652], ["N", 0.8333, 0.6667, 0.0652], ["N", 0.8333, 0.1667, 0.0652], ["Ga", 0.0, 0.5, 0.1047], ["Ga", 0.1667, 0.8333, 0.1047], ["Ga", 0.0, 0.0, 0.1047], ["Ga", 0.1667, 0.3333, 0.1047], ["Ga", 0.3333, 0.6667, 0.1047], ["Ga", 0.3333, 0.1667, 0.1047], ["Ga", 0.5, 0.5, 0.1047], ["Ga", 0.6667, 0.8333, 0.1047], ["Ga", 0.5, 0.0, 0.1047], ["Ga", 0.6667, 0.3333, 0.1047], ["Ga", 0.8333, 0.6667, 0.1047], ["Ga", 0.8333, 0.1667, 0.1047], ["N", 0.1667, 0.6667, 0.1176], ["N", 0.3333, 1.0, 0.1176], ["N", 0.1667, 0.1667, 0.1176], ["N", 0.3333, 0.5, 0.1176], ["N", 0.5, 0.8333, 0.1176], ["N", 0.5, 0.3333, 0.1176], ["N", 0.6667, 0.6667, 0.1176], ["N", 0.8333, 1.0, 0.1176], ["N", 0.6667, 0.1667, 0.1176], ["N", 0.8333, 0.5, 0.1176], ["N", 0.0, 0.8333, 0.1176], ["N", 1.0, 0.3333, 0.1176], ["Ga", 0.1667, 0.6667, 0.157], ["Ga", 0.3333, 1.0, 0.157], ["Ga", 0.1667, 0.1667, 0.157], ["Ga", 0.3333, 0.5, 0.157], ["Ga", 0.5, 0.8333, 0.157], ["Ga", 0.5, 0.3333, 0.157], ["Ga", 0.6667, 0.6667, 0.157], ["Ga", 0.8333, 1.0, 0.157], ["Ga", 0.6667, 0.1667, 0.157], ["Ga", 0.8333, 0.5, 0.157], ["Ga", 0.0, 0.8333, 0.157], ["Ga", 1.0, 0.3333, 0.157], ["N", 0.0, 0.5, 0.1699], ["N", 0.1667, 0.8333, 0.1699], ["N", 0.0, 0.0, 0.1699], ["N", 0.1667, 0.3333, 0.1699], ["N", 0.3333, 0.6667, 0.1699], ["N", 0.3333, 0.1667, 0.1699], ["N", 0.5, 0.5, 0.1699], ["N", 0.6667, 0.8333, 0.1699], ["N", 0.5, 0.0, 0.1699], ["N", 0.6667, 0.3333, 0.1699], ["N", 0.8333, 0.6667, 0.1699], ["N", 0.8333, 0.1667, 0.1699], ["Ga", 0.0, 0.5, 0.2093], ["Ga", 0.1667, 0.8333, 0.2093], ["Ga", 0.0, 0.0, 0.2093], ["Ga", 0.1667, 0.3333, 0.2093], ["Ga", 0.3333, 0.6667, 0.2093], ["Ga", 0.3333, 0.1667, 0.2093], ["Ga", 0.5, 0.5, 0.2093], ["Ga", 0.6667, 0.8333, 0.2093], ["Ga", 0.5, 0.0, 0.2093], ["Ga", 0.6667, 0.3333, 0.2093], ["Ga", 0.8333, 0.6667, 0.2093], ["Ga", 0.8333, 0.1667, 0.2093], ["N", 0.1667, 0.6667, 0.2222], ["N", 0.3333, 1.0, 0.2222], ["N", 0.1667, 0.1667, 0.2222], ["N", 0.3333, 0.5, 0.2222], ["N", 0.5, 0.8333, 0.2222], ["N", 0.5, 0.3333, 0.2222], ["N", 0.6667, 0.6667, 0.2222], ["N", 0.8333, 1.0, 0.2222], ["N", 0.6667, 0.1667, 0.2222], ["N", 0.8333, 0.5, 0.2222], ["N", 0.0, 0.8333, 0.2222], ["N", 1.0, 0.3333, 0.2222], ["H", 0.3333, 1.0, 0.2428], ["H", 0.1667, 0.1667, 0.2428], ["H", 0.3333, 0.5, 0.2428], ["H", 0.5, 0.8333, 0.2428], ["H", 0.6667, 0.6667, 0.2428], ["H", 0.6667, 0.1667, 0.2428], ["H", 0.8333, 0.5, 0.2428], ["H", 0.0, 0.8333, 0.2428], ["H", 1.0, 0.3333, 0.2428], ["O", 0.3141, 0.3619, 0.965], ["P", 0.4848, 0.7163, 0.9466], ["O", 0.8572, 0.0473, 0.8741], ["O", 0.121, 0.0233, 0.7677], ["O", 0.4415, 0.2194, 0.6487], ["O", 0.0735, 0.9073, 0.934], ["O", 0.6679, 0.0916, 0.8468], ["O", 0.8191, 0.8087, 0.9226], ["O", 0.8735, 0.0885, 0.8239], ["O", 0.3731, 0.4521, 0.7127], ["O", 0.9147, 0.8688, 0.7384], ["O", 0.6462, 0.1277, 0.9221], ["Y", 0.7926, 0.2109, 0.8848], ["P", 0.6343, 0.4037, 0.8622], ["O", 0.3043, 0.1119, 0.8379], ["O", 0.3116, 0.8766, 0.8593], ["O", 0.9438, 0.3079, 0.9207], ["O", 0.1219, 0.2945, 0.6946], ["P", 0.3007, 0.1681, 0.6313], ["P", 0.7543, 0.3302, 0.7854], ["O", 0.0564, 0.7269, 0.8427], ["P", 0.5741, 0.9386, 0.7095], ["O", 0.9532, 0.7687, 0.7821], ["Y", 0.8846, 0.1795, 0.673], ["O", 0.4987, 0.8027, 0.9225], ["O", 0.5462, 0.0487, 0.6027], ["P", 0.2495, 0.0277, 0.7472], ["P", 0.4987, 0.5414, 0.6937], ["P", 0.1694, 0.6871, 0.6128], ["O", 0.7655, 0.2966, 0.7554], ["O", 0.8502, 0.2666, 0.7109], ["O", 0.4837, 0.6574, 0.6803], ["P", 0.796, 0.1765, 0.8298], ["O", 0.7021, 0.6925, 0.6444], ["O", 0.2092, 0.3835, 0.6019], ["O", 0.2317, 0.0984, 0.7228], ["O", 0.621, 0.0747, 0.7289], ["O", 0.0587, 0.2746, 0.963], ["O", 0.1275, 0.9393, 0.8722], ["Y", 0.8603, 0.6701, 0.8202], ["O", 0.749, 0.5499, 0.8585], ["O", 0.8752, 0.8741, 0.8401], ["O", 0.5007, 0.4122, 0.8742], ["O", 0.4267, 0.3435, 0.9217], ["P", 0.779, 0.1861, 0.7358], ["O", 0.9258, 0.9512, 0.9655], ["O", 0.6626, 0.3137, 0.8809], ["O", 0.6404, 0.4457, 0.6339], ["O", 0.653, 0.3464, 0.6797], ["O", 0.0268, 0.2805, 0.638], ["P", 0.5628, 0.3611, 0.6606], ["P", 0.911, 0.0172, 0.8486], ["O", 0.324, 0.9882, 0.9251], ["P", 0.5428, 0.383, 0.8061], ["O", 0.1749, 0.7004, 0.6428], ["O", 0.2034, 0.0208, 0.6358], ["P", 0.2069, 0.4107, 0.7149], ["P", 0.0128, 0.8627, 0.7584], ["O", 0.2485, 0.2695, 0.6412], ["O", 0.1479, 0.8033, 0.6002], ["O", 0.8522, 0.1241, 0.7507], ["O", 0.5486, 0.0114, 0.9663], ["Y", 0.3016, 0.6865, 0.6757], ["O", 0.8034, 0.124, 0.6004], ["P", 0.9127, 0.8368, 0.9452], ["O", 0.0474, 0.5435, 0.6027], ["P", 0.9611, 0.3169, 0.9503], ["O", 0.6606, 0.9895, 0.6833], ["P", 0.1539, 0.8087, 0.8647], ["P", 0.1812, 0.3641, 0.6326], ["O", 0.6126, 0.773, 0.9647], ["P", 0.2194, 0.9577, 0.9472], ["Y", 0.0366, 0.1177, 0.7295], ["O", 0.2043, 0.8369, 0.9651], ["O", 0.5426, 0.5562, 0.6038], ["O", 0.5674, 0.4799, 0.9644], ["O", 0.1392, 0.8549, 0.7444], ["O", 0.6354, 0.2701, 0.9626], ["O", 0.7603, 0.2052, 0.8007], ["O", 0.7033, 0.8634, 0.5999], ["O", 0.6487, 0.5369, 0.8054], ["O", 0.799, 0.6353, 0.6028], ["O", 0.9666, 0.0269, 0.6003], ["P", 0.4385, 0.4343, 0.9468], ["O", 0.3105, 0.7054, 0.6014], ["O", 0.478, 0.4331, 0.6704], ["Y", 0.7428, 0.8276, 0.6881], ["O", 0.1363, 0.7352, 0.892], ["O", 0.2604, 0.088, 0.9645], ["O", 0.9161, 0.0275, 0.6941], ["O", 0.3963, 0.332, 0.8013], ["O", 0.0801, 0.1151, 0.8508], ["O", 0.6021, 0.3024, 0.7872], ["O", 0.4569, 0.572, 0.9337], ["P", 0.8262, 0.9919, 0.6127], ["O", 0.7113, 0.1794, 0.6427], ["O", 0.3584, 0.2155, 0.6023], ["O", 0.7282, 0.3045, 0.5988], ["O", 0.5758, 0.327, 0.835], ["O", 0.9766, 0.4508, 0.9628], ["O", 0.2071, 0.5448, 0.7082], ["O", 0.2739, 0.1859, 0.8853], ["O", 0.6403, 0.6008, 0.7058], ["O", 0.8589, 0.4678, 0.7961], ["O", 0.4202, 0.8734, 0.703], ["P", 0.3653, 0.3468, 0.8913], ["O", 0.807, 0.1851, 0.9631], ["Y", 0.3587, 0.8499, 0.8998], ["P", 0.6479, 0.1472, 0.9517], ["P", 0.6864, 0.1673, 0.6136], ["O", 0.1643, 0.3499, 0.7426], ["O", 0.2584, 0.4994, 0.6474], ["O", 0.6196, 0.8451, 0.7229], ["O", 0.3812, 0.0628, 0.7597], ["P", 0.2029, 0.0879, 0.8584], ["O", 0.8881, 0.7081, 0.9626], ["P", 0.6727, 0.5938, 0.6218], ["O", 0.2898, 0.4228, 0.8911], ["O", 0.8203, 0.9926, 0.6423], ["O", 0.8955, 0.3067, 0.8453], ["O", 0.3521, 0.6767, 0.9632]]}, "definitions": "The barrier for holes is the channel's valence edge less the insulator's, and that for electrons is the insulator's conduction edge less the channel's. By our own rule, the glass's valence edge passes over one filled level for every 20 anions, which in oxides usually puts it 0.2 to 0.7 eV under the highest, and with nitrogen can put it further. Its conduction edge passes over up to as many empty levels that are spread over fewer than ten atoms.", "run_times": ["r²SCAN and HSE06 on the channel's crystal (4 atoms): 11 s on 16 vCPUs (Intel Xeon).", "melt, quench and vibrations of the glass with PET-MAD, 6 runs (112 atoms): 2,803 to 3,543 s each on 4 vCPUs (AMD EPYC).", "r²SCAN relaxation of the glass in the DFT code, 6 runs (112 atoms): 217 to 678 s each on 16 vCPUs (AMD EPYC).", "levels of the glass in the DFT code, once with HSE06 and twice with dielectric-dependent PBE0, 6 runs (112 atoms): 293 to 518 s each on 16 vCPUs (AMD EPYC, Intel Xeon).", "melt and quench of the insulator on the channel with PET-MAD, 10 runs (289 atoms): 969 to 1,765 s each on 16 vCPUs (AMD EPYC, Intel Xeon).", "r²SCAN relaxation of the stack in the DFT code, 10 runs (379 atoms): 657 to 1,881 s each on 16 vCPUs (Intel Xeon)."]}